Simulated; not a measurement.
{"formula": "CsF", "space_group": "Fm-3m", "property": "relaxed structure and ground state", "method": {"name": "LDA", "program": "dft", "in_general": "The crystal is relaxed with density functional theory in a plane-wave PAW code, using LDA, the local density approximation, with spin. DFT starts from a learned potential's guess (PET-MAD or PET-OMat) where that lies near the starting structure, and from the starting structure too where the guess goes far. A few collinear magnetic orders are tried wherever a moment survives, and the relaxation keeps the starting symmetry unless such an order lowers it. All this is at 0 K, for perfectly ordered crystals, without zero-point energy, spin–orbit coupling, a Hubbard U or long-range dispersion forces.", "caveats": ["Its PAW files were made for PBE, and in tests two programs' LDA formation energies typically differed by 0.01 eV per atom, and by 0.02 in oxides."]}, "structure": {"cell": {"a": 5.812}, "sites": [["Cs", "4a", 0, 0, 0], ["F", "4b", 0.5, 0.5, 0.5]], "relaxed_in": "LDA", "starting_structure": "a measured one from the Crystallography Open Database", "before_relaxation": {"space_group": "Fm-3m", "cell": {"a": 6.008}, "sites": [["Cs", "4a", 0, 0, 0], ["F", "4b", 0.5, 0.5, 0.5]]}}, "values": {"volume_Å3_per_atom": 24.54, "density_g_per_cm3": 5.14, "formation_energy_eV_per_atom": -2.852, "band_gap_eV": 5.4, "least_direct_gap_eV": 5.4, "magnetic_order": "none"}, "measured": ["Measured at an unlisted temperature: a = 6.008 Å (Wyckoff, Crystal Structures, volume 1, 1963; COD 9008621). The relaxed volume is 9.5% smaller."], "notes_on_the_results": {"notes": ["Relaxed CsF: space group Fm-3m, 2 atoms in the primitive cell, 24.54 Å³ per atom, 5.14 g/cm³", "Neighbours: Cs has 6 F at 2.91 Å [CsF₆ octahedron]. F has 6 Cs at 2.91 Å.", "Formation energy: −2.852 eV per atom, from bcc Cs (space group Im-3m) and F₂ molecules.", "Magnetism: no moments survive from a start with parallel spins.", "Band gap (LDA): 5.40 eV, direct, at X."]}, "run_times": {"this_calculation": ["LDA single point, 2 runs (2 atoms): 5 s (6×6×6 k-mesh, spin-polarised) and 5 s (9×9×9 k-mesh) on 4 vCPUs (Intel Xeon).", "LDA relaxation (2 atoms, 6×6×6 k-mesh, 5 steps): 2 s on 4 vCPUs (Intel Xeon).", "LDA single point with band energies, 2 runs (2 atoms, 6×6×6 k-mesh): 1 s (bands at 47 k-points) and 2 s (bands at 4 k-points) on 4 vCPUs (Intel Xeon).", "Together these used 60 vCPU-seconds."]}}